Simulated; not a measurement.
{"material": "amorphous Si₂Y₂O₇ on GaN", "family": "amorphous insulators on GaN and silicon carbide", "design": {"channel": "GaN", "host": "Si", "guest": "Y", "share": 0.5, "nitrogen": 0}, "what": "one cell of amorphous Si₂Y₂O₇", "formula": "Y20O70Si20", "method": "Quenched from the melt with the learned potential PET-MAD, which also gave the vibrations, and relaxed with its cell in r²SCAN (our DFT code). The gap with vibrations is from one snapshot, so its difference from the gap at rest is noisy. A gap is at Γ. It passes over one filled level for every 20 anions, and up to as many empty ones that are spread over fewer than ten atoms. The optical permittivity is from r²SCAN in VASP.", "check_against_measurements": {"summary": "Barriers for holes were compared with 18 photoemission values from three groups, mostly of simple oxides on GaN. A change of insulator within one group's values was 0.63 eV off, against 1.03 eV for predicting no change, but among the metal oxides alone it was hardly better than predicting no change. Barriers for electrons failed the same check (1.6 eV off, no better than no change), and oxynitrides, the interface's own dipole and the other properties are unchecked.", "properties": {"barrier for holes": {"bar": "missed, with an error in a change of 0.63 eV, where 0.5 was allowed and predicting no change gives 1.03", "least_change_taken_as_resolved": "0.65 eV"}}, "failed": {"barrier for electrons": "an error in a change of 1.63 eV, against a bar of 0.50 and 1.60 for predicting no change"}}, "known_limit": "Against 12 measured cases on GaN and SiC, ten of this method's conduction edges were within about 0.8 eV, as often high as low. MgO's was about 3 eV too low, and that of an oxide of Al and Ti 1.5 eV too high. So a change in the barrier for electrons between insulators was no better than predicting none.", "caveats": ["By our own rule, a cell is partly crystallised if its cations' strongest Bragg peak is over half a perfect crystal's. Glassy ones have 0.15 to 0.4 of it, and some lie between.", "The hybrid's gaps of these glasses can miss those of real films by about 2 eV either way. Silica's is 9.9 eV against a measured 8.9 (Afanas'ev and Stesmans, 2000), and MgO's barriers on GaN are 2.3 eV for holes and 0.1 for electrons, against a measured 1.2 and 2.8 (Supardan and colleagues, 2019)."], "quench_ps": 13.8, "partly_crystallised": false, "density_g_cm3": 3.836, "optical_permittivity_zz": 3.024, "gap_ev": {"r2scan": 4.774, "hse06": 5.856, "dielectric_dependent_pbe0": 7.377, "dielectric_dependent_pbe0_with_vibrations": 6.958}, "cations": {"Si": {"anions_around": 4.0, "median_bond_angstrom": 1.632}, "Y": {"anions_around": 6.65, "median_bond_angstrom": 2.306}}, "largest_force_left_ev_angstrom": 0.033, "structure_from_learned_potential": {"lattice_angstrom": [[11.533, 0.0, 0.0], [0.0, 11.533, 0.0], [0.0, 0.0, 11.533]], "sites_fractional": [["O", 0.9383, 0.2305, 0.582], ["Si", 0.0643, 0.0047, 0.3179], ["O", 0.7434, 0.0084, 0.1354], ["O", 0.4577, 0.8376, 0.7963], ["Si", 0.2401, 0.2086, 0.7763], ["O", 0.6992, 0.4713, 0.8098], ["Si", 0.4287, 0.3964, 0.3769], ["O", 0.9044, 0.4342, 0.1151], ["O", 0.2629, 0.4527, 0.0236], ["Y", 0.8765, 0.4609, 0.9031], ["O", 0.3753, 0.6534, 0.9928], ["Y", 0.3774, 0.4747, 0.6666], ["O", 0.8047, 0.0827, 0.9209], ["Y", 0.2671, 0.8934, 0.8032], ["O", 0.8802, 0.8979, 0.4946], ["O", 0.6167, 0.8241, 0.9777], ["O", 0.551, 0.0333, 0.5817], ["Y", 0.6149, 0.4293, 0.9832], ["Si", 0.9787, 0.1956, 0.7091], ["O", 0.6135, 0.3646, 0.1555], ["O", 0.1547, 0.7726, 0.911], ["Si", 0.2049, 0.6249, 0.5484], ["Si", 0.6212, 0.8214, 0.4163], ["O", 0.7203, 0.6873, 0.7429], ["Y", 0.3598, 0.1021, 0.2786], ["O", 0.1183, 0.221, 0.6996], ["O", 0.9208, 0.2627, 0.8194], ["O", 0.0692, 0.443, 0.9064], ["Si", 0.267, 0.9608, 0.4788], ["Y", 0.7609, 0.9817, 0.6291], ["O", 0.7734, 0.3154, 0.3296], ["O", 0.9428, 0.654, 0.9406], ["Y", 0.037, 0.7722, 0.0699], ["O", 0.7021, 0.7743, 0.3116], ["O", 0.7431, 0.5261, 0.2583], ["Y", 0.3383, 0.7226, 0.3374], ["O", 0.165, 0.6888, 0.43], ["Y", 0.7939, 0.7738, 0.8883], ["O", 0.1708, 0.049, 0.2307], ["Y", 0.0309, 0.8249, 0.568], ["O", 0.7465, 0.5662, 0.0304], ["Si", 0.413, 0.0119, 0.0376], ["Y", 0.4159, 0.1681, 0.5907], ["O", 0.5699, 0.4121, 0.3713], ["O", 0.7322, 0.1884, 0.7216], ["O", 0.9269, 0.85, 0.765], ["O", 0.3236, 0.1152, 0.06], ["Y", 0.0879, 0.6237, 0.8176], ["Y", 0.9394, 0.2674, 0.2287], ["O", 0.3013, 0.0853, 0.7668], ["O", 0.5024, 0.7497, 0.4244], ["O", 0.2002, 0.2508, 0.9059], ["O", 0.725, 0.1199, 0.4809], ["Si", 0.6747, 0.5625, 0.7072], ["O", 0.5005, 0.0166, 0.9273], ["O", 0.1257, 0.9502, 0.4435], ["O", 0.5397, 0.5746, 0.6684], ["O", 0.4529, 0.4575, 0.8942], ["O", 0.7472, 0.5082, 0.5925], ["O", 0.0852, 0.0042, 0.9009], ["O", 0.4445, 0.7647, 0.1774], ["O", 0.407, 0.3574, 0.5114], ["O", 0.0057, 0.8881, 0.2589], ["Si", 0.8295, 0.5503, 0.1472], ["O", 0.3339, 0.9202, 0.3619], ["O", 0.945, 0.1195, 0.0956], ["Si", 0.1562, 0.3658, 0.9775], ["Y", 0.1327, 0.1087, 0.0498], ["Si", 0.3421, 0.758, 0.0822], ["O", 0.9282, 0.4328, 0.5048], ["O", 0.4805, 0.0069, 0.1596], ["O", 0.6618, 0.8262, 0.5487], ["O", 0.9915, 0.121, 0.3431], ["O", 0.1181, 0.3037, 0.0982], ["O", 0.9387, 0.5338, 0.7166], ["Si", 0.8899, 0.5429, 0.5844], ["Y", 0.8835, 0.7658, 0.3525], ["Si", 0.0157, 0.9568, 0.7888], ["Y", 0.7736, 0.3004, 0.5266], ["O", 0.1177, 0.9342, 0.6956], ["O", 0.6745, 0.921, 0.7889], ["O", 0.899, 0.8971, 0.0145], ["O", 0.9105, 0.6619, 0.1837], ["O", 0.6004, 0.955, 0.3663], ["O", 0.5029, 0.1583, 0.4034], ["O", 0.7442, 0.3006, 0.941], ["O", 0.0872, 0.3596, 0.3252], ["O", 0.9405, 0.0617, 0.7256], ["Si", 0.7858, 0.2032, 0.8504], ["Si", 0.8468, 0.0274, 0.0466], ["Si", 0.3435, 0.5333, 0.9297], ["Y", 0.4886, 0.7639, 0.6207], ["O", 0.359, 0.5158, 0.3349], ["O", 0.1421, 0.6934, 0.6537], ["O", 0.3304, 0.2958, 0.7173], ["O", 0.27, 0.551, 0.8132], ["O", 0.2826, 0.103, 0.4819], ["O", 0.3576, 0.3048, 0.2893], ["Si", 0.5979, 0.0692, 0.4517], ["Si", 0.5631, 0.9, 0.8694], ["O", 0.3375, 0.888, 0.0146], ["O", 0.3449, 0.6403, 0.5645], ["Si", 0.6738, 0.4016, 0.2736], ["Y", 0.6178, 0.8776, 0.1637], ["Y", 0.0874, 0.3353, 0.5063], ["Y", 0.2243, 0.4251, 0.2271], ["O", 0.9185, 0.6618, 0.5166], ["O", 0.3164, 0.8898, 0.5895], ["O", 0.1875, 0.485, 0.5666], ["O", 0.2247, 0.7257, 0.1548]]}, "structure_after_r2scan": {"lattice_angstrom": [[11.876, -0.136, -0.243], [-0.136, 11.132, 0.034], [-0.243, 0.034, 11.335]], "sites_fractional": [["O", 0.9135, 0.249, 0.6012], ["Si", 0.0753, 0.0247, 0.3304], ["O", 0.7854, 0.9577, 0.1789], ["O", 0.4524, 0.8349, 0.8127], ["Si", 0.2313, 0.2164, 0.7751], ["O", 0.6734, 0.4309, 0.7707], ["Si", 0.4494, 0.3962, 0.3805], ["O", 0.9057, 0.4461, 0.1041], ["O", 0.2583, 0.4688, 0.0189], ["Y", 0.8698, 0.4694, 0.8777], ["O", 0.3809, 0.6637, 0.9881], ["Y", 0.3831, 0.486, 0.6646], ["O", 0.7931, 0.0747, 0.9669], ["Y", 0.2688, 0.8952, 0.8099], ["O", 0.8713, 0.9197, 0.4871], ["O", 0.6193, 0.8221, 0.9933], ["O", 0.5372, 0.0113, 0.591], ["Y", 0.6097, 0.4276, 0.9589], ["Si", 0.9686, 0.2005, 0.7214], ["O", 0.5939, 0.356, 0.1327], ["O", 0.1558, 0.7665, 0.9054], ["Si", 0.2014, 0.599, 0.5204], ["Si", 0.628, 0.8086, 0.4298], ["O", 0.7525, 0.6437, 0.7653], ["Y", 0.3615, 0.11, 0.2844], ["O", 0.1055, 0.223, 0.7032], ["O", 0.9191, 0.2509, 0.8433], ["O", 0.064, 0.448, 0.8915], ["Si", 0.2655, 0.9658, 0.4914], ["Y", 0.7628, 0.9848, 0.6471], ["O", 0.7717, 0.3004, 0.2961], ["O", 0.9507, 0.6492, 0.9288], ["Y", 0.0479, 0.7594, 0.0602], ["O", 0.6909, 0.7586, 0.3185], ["O", 0.7344, 0.5195, 0.2321], ["Y", 0.3484, 0.7209, 0.3446], ["O", 0.186, 0.6155, 0.3776], ["Y", 0.7922, 0.7657, 0.9024], ["O", 0.1773, 0.0732, 0.246], ["Y", 0.0058, 0.8293, 0.5682], ["O", 0.7459, 0.5713, 0.006], ["Si", 0.4185, 0.0231, 0.0432], ["Y", 0.4185, 0.1738, 0.6036], ["O", 0.588, 0.391, 0.3621], ["O", 0.7295, 0.152, 0.7547], ["O", 0.921, 0.844, 0.7666], ["O", 0.3282, 0.1241, 0.065], ["Y", 0.0858, 0.6244, 0.7913], ["Y", 0.9502, 0.288, 0.2175], ["O", 0.2925, 0.0905, 0.777], ["O", 0.5056, 0.7489, 0.439], ["O", 0.1998, 0.261, 0.907], ["O", 0.7082, 0.1237, 0.5037], ["Si", 0.6734, 0.5516, 0.6903], ["O", 0.5075, 0.0219, 0.9364], ["O", 0.1282, 0.9506, 0.4547], ["O", 0.5465, 0.5983, 0.662], ["O", 0.4425, 0.4663, 0.8813], ["O", 0.7427, 0.5143, 0.5681], ["O", 0.0871, 0.0022, 0.9113], ["O", 0.4456, 0.769, 0.1842], ["O", 0.4427, 0.3645, 0.522], ["O", 0.017, 0.9108, 0.2599], ["Si", 0.8243, 0.5566, 0.1316], ["O", 0.3306, 0.9223, 0.3765], ["O", 0.9588, 0.1138, 0.1158], ["Si", 0.1515, 0.3791, 0.9741], ["Y", 0.1402, 0.1181, 0.0567], ["Si", 0.3449, 0.7604, 0.0845], ["O", 0.9155, 0.4341, 0.4705], ["O", 0.4883, 0.0191, 0.1682], ["O", 0.6725, 0.8177, 0.5642], ["O", 0.0126, 0.1447, 0.3721], ["O", 0.1141, 0.317, 0.0961], ["O", 0.9386, 0.5296, 0.6869], ["Si", 0.8832, 0.5474, 0.5534], ["Y", 0.8683, 0.8129, 0.322], ["Si", 0.0172, 0.949, 0.7972], ["Y", 0.7612, 0.3132, 0.4932], ["O", 0.1123, 0.9182, 0.7052], ["O", 0.6646, 0.8997, 0.7934], ["O", 0.9147, 0.8901, 0.0155], ["O", 0.8938, 0.6789, 0.1697], ["O", 0.6069, 0.949, 0.3771], ["O", 0.499, 0.1538, 0.4171], ["O", 0.75, 0.3064, 0.9495], ["O", 0.0902, 0.3716, 0.3215], ["O", 0.9436, 0.0572, 0.7306], ["Si", 0.7867, 0.1907, 0.8782], ["Si", 0.8649, 0.0096, 0.0758], ["Si", 0.3385, 0.5429, 0.922], ["Y", 0.4886, 0.7935, 0.628], ["O", 0.3969, 0.5234, 0.3355], ["O", 0.1206, 0.6764, 0.6009], ["O", 0.3199, 0.3025, 0.711], ["O", 0.266, 0.5656, 0.8012], ["O", 0.2819, 0.1128, 0.4936], ["O", 0.3586, 0.31, 0.3017], ["Si", 0.5888, 0.0602, 0.467], ["Si", 0.562, 0.8964, 0.8824], ["O", 0.3388, 0.8965, 0.0201], ["O", 0.332, 0.6466, 0.5545], ["Si", 0.67, 0.3885, 0.2466], ["Y", 0.6119, 0.877, 0.1776], ["Y", 0.0689, 0.3154, 0.4978], ["Y", 0.2289, 0.4551, 0.2488], ["O", 0.904, 0.6737, 0.4864], ["O", 0.3148, 0.8977, 0.6078], ["O", 0.196, 0.4575, 0.5581], ["O", 0.2321, 0.719, 0.1517]]}, "run_times": ["r²SCAN and HSE06 on the channel's crystal in our DFT code (4 atoms): 11 s on 16 vCPUs (Intel Xeon).", "melt, quench and vibrations of the glass with PET-MAD, 6 runs (110 atoms): 1,613 to 2,934 s each on 4 vCPUs (AMD EPYC).", "r²SCAN relaxation of the glass in our DFT code, 6 runs (110 atoms): 93 to 789 s each on 16 vCPUs (AMD EPYC, Intel Xeon).", "levels of the glass in our DFT code, once with HSE06 and twice with dielectric-dependent PBE0, 6 runs (110 atoms): 239 to 396 s each on 16 vCPUs (AMD EPYC, Intel Xeon).", "melt and quench of the insulator on the channel with PET-MAD, 10 runs (287 atoms): 650 to 1,681 s each on 16 vCPUs (AMD EPYC, Intel Xeon).", "r²SCAN relaxation of the stack in our DFT code, 10 runs (377 atoms): 355 to 463 s each on 16 vCPUs (AMD EPYC)."]}